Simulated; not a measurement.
{"property": "XPS core-level shifts at a defect", "host": "bulk 2H-WSe₂", "formula": "WSe2", "space_group": "P6_3/mmc", "defect": "O on a site of Se next to an interstitial H", "symbol": "O_Se–H_i(-1)", "charge": -1, "series": ["Core-level shifts of O in bulk 2H-WSe₂", "Core-level shifts of the host's atoms around a guest on a site of Se next to an interstitial H in bulk 2H-WSe₂"], "method": "Every value is calculated by DFT, and not measured, in the plane-wave PAW program VASP 6.6.1. The cell has 120 sites, on the measured lattice (Schutte et al., Journal of Solid State Chemistry, 1987, doi:10.1016/0022-4596(87)90057-0), with one mean-value k-point, a cutoff of 410 eV and the PAW files H, O, Se_GW and W_sv. The start is the lowest state of this charge in an earlier search of many sites, shapes and spins, in r²SCAN and HSE06. Its relaxation is in the meta-GGA r²SCAN, as a closed shell. That state's bonds, charges and core levels are used to choose at most three atoms, within 5.5 Å of the defect. On that structure, r²SCAN, the screened hybrid HSE06 and the GGA PBEsol give each one's binding energy as the difference of two total energies (ΔSCF), without and with a whole core hole. Its electron leaves the cell, the valence electrons relax, and the atoms and the other core electrons are held. The hole has no spin, and there is no spin–orbit coupling. Such an energy holds a constant of the PAW file, so only its shift is given, from a reference in the same supercell. Our own code aligns each cell with the perfect one by its far atoms' core levels, and takes out the potential of a charged defect's images, as Kumagai and Oba's point charges (Phys. Rev. B 89, 195205) in the crystal's calculated static permittivity. Bader charges are from critic2, with the smooth valence density summed in the whole density's basins, so they can differ from all-electron ones. The warm-ups start from neutral atoms' density, which in a charged cell draws a harmless warning from VASP's mixer (BRMIX).", "definitions": "A positive shift is to a higher binding energy. It's that between two peaks of one sample, with one Fermi level, in the limit of few defects. A defect that moves the Fermi level also moves all the peaks together, which isn't counted. A charged defect's own potential is counted, with no screening by free carriers or by a nearby defect of the other sign. The initial-state part is from the Kohn–Sham core level in the ground state, and the screening part is the rest, which is negative where the electrons screen the hole better than at the reference. The final state is the one that an SCF with a closed shell reached, and there are no satellites, widths or intensities. Few atoms lie beside a dilute defect, so a shift doesn't show that its peak could be seen. A small v is a vacancy.", "lab_check": "This method missed its lab check, whose mark was a mean miss of 25%. On 36 shifts of a host's atom with one or two known bonds changed, r²SCAN's mean miss was 0.63 eV, or 56% of the measured shifts' mean size (59% in HSE06 and 52% in PBEsol). Of the 34 that were measured at 0.3 eV or more, it gave 33 the right sign and 1 almost no shift, but it gave the smaller shift of Si–H in silicon the wrong sign. All are lines of O, C, Si, Ge or As, so no metal's line was checked, and none was measured at a lone defect in a bulk crystal. They are of the same bond at a surface, at an interface or in a film, where its strain, screening and charge differ. Our shift was too large in 13 of the 14 where our defect was charged (mostly O–H), and too small in 15 of the 22 where it was neutral. On 6 shifts between two forms of a guest, mostly in heavily doped or implanted samples, r²SCAN's mean miss was 2.55 eV (89%), with every sign right. Most of that miss is from two shifts in SiO₂ between forms of opposite charge, which it made about 2.5 times too large.", "known_error": "In our tests in r²SCAN, a cell about twice as large moved 35 shifts at 16 charged defects by a mean 0.02 eV (1.5% of their mean size) and at most 0.08, and 12 shifts at 6 neutral ones by a mean 0.04 eV (6%) and at most 0.15, at a deep defect in silicon. A cutoff of 600 eV with harder PAW files for the light elements moved 20 shifts by a mean 0.01 eV (0.7%). Like atoms' core levels in the perfect cells differ by up to 0.04 eV, and mostly by under 0.01, so a shift of under 0.1 eV means little. Searching 61 defects again, with three times the random moves, found a lower state at 7 of their 183 stable charges (4%).", "notes": ["A list of an atom's neighbours stops at twelve or fourteen, and may skip mere contacts, so more atoms can lie within its range of lengths.", "H has no core level."], "lines": [{"line": "O 1s", "atom": "O1", "which": "the defect's own O", "neighbours_in_r²SCAN": "1 H at 1.00 Å and 3 W at 2.21 Å", "Bader_charge_in_r²SCAN_e": -1.26, "against": "the line of O_Se(0) in the same crystal", "shift_eV": {"r²SCAN": 1.06, "HSE06": 1.05, "PBEsol": 0.96}, "agreement_between_methods": "The three methods agree on the sign. They span 0.10 eV, or 10% of their mean size.", "parts_in_r²SCAN_eV": {"initial_state": 0.62, "screening": 0.44}, "alignment_and_images_included_in_r²SCAN_eV": -0.21, "reference_sites_in_r²SCAN": [{"neighbours": "3 W at 2.07 to 2.08 Å", "Bader_charge_e": -1.11}]}, {"line": "W 4f", "atom": "W5", "which": "the W whose bonds the defect changes most, or one of several such, which is on or near a site of its own, 2.2 Å from the nearest part of the defect", "neighbours_in_r²SCAN": "1 O at 2.21 Å and 5 Se at 2.52 to 2.57 Å", "Bader_charge_in_r²SCAN_e": 1.14, "against": "the line of W in the perfect crystal", "shift_eV": {"r²SCAN": -0.36, "HSE06": -0.4, "PBEsol": -0.32}, "agreement_between_methods": "The three methods agree on the sign. They span 0.08 eV, or 22% of their mean size.", "parts_in_r²SCAN_eV": {"initial_state": -0.26, "screening": -0.1}, "alignment_and_images_included_in_r²SCAN_eV": -0.26, "reference_sites_in_r²SCAN": [{"neighbours": "6 Se at 2.52 to 2.53 Å", "Bader_charge_e": 1.1}]}, {"line": "Se 3d", "atom": "Se15", "which": "of the Se at and around the defect, the one with the largest initial-state shift, which is on or near a site of its own, 3.3 Å from the nearest part of the defect", "neighbours_in_r²SCAN": "3 W at 2.52 Å", "Bader_charge_in_r²SCAN_e": -0.53, "against": "the line of Se in the perfect crystal", "note": "With the hole the far atoms feel only part of the charge that they do of a hole in the perfect crystal (48% in PBEsol). So some charge may have fallen towards that hole, or another final state may lie close by, and this shift is less sure.", "shift_eV": {"r²SCAN": -0.54, "HSE06": -0.58, "PBEsol": -0.48}, "agreement_between_methods": "The three methods agree on the sign. They span 0.10 eV, or 19% of their mean size.", "parts_in_r²SCAN_eV": {"initial_state": -0.43, "screening": -0.11}, "alignment_and_images_included_in_r²SCAN_eV": -0.26, "reference_sites_in_r²SCAN": [{"neighbours": "3 W at 2.52 to 2.53 Å", "Bader_charge_e": -0.55}]}], "structure_in_r²SCAN": {"shape": "One O lies on a 3-fold site of Se, with 1 H at 1.00 Å and 3 W at 2.21 Å. One H lies between the sites, with 1 O at 1.00 Å, 3 W at 2.95 Å and 8 Se at 3.08 to 3.29 Å. Those two atoms are 1.00 Å apart.", "largest_force_eV_per_Å": 0.03, "triplet_above_the_closed_shell_at_this_structure_and_k_point_eV": 0.37, "nearest_and_most_shifted_atoms": {"columns": "atom, x, y and z (Å from the defect's middle), Bader charge (e), and initial-state shift (eV; O 1s, Se 3d and W 4f) from its own site in the perfect crystal, or for one of the defect's own atoms from its reference", "rows": ["O1 0.004 -0.001 -0.499 -1.26 +0.62", "H2 -0.004 0.001 0.499 +0.61 –", "W3 -1.457 -0.849 -1.918 +1.15 -0.25", "W4 0.006 1.692 -1.915 +1.14 -0.25", "W5 1.472 -0.849 -1.916 +1.14 -0.26", "Se6 0.000 1.886 2.933 -0.57 -0.16", "Se7 -1.632 -0.946 2.935 -0.57 -0.16", "Se8 1.638 -0.945 2.932 -0.57 -0.16", "Se9 -3.190 -0.012 -0.222 -0.58 -0.35", "Se10 1.593 2.773 -0.217 -0.58 -0.35", "Se11 -1.601 -2.767 -0.224 -0.58 -0.35", "Se12 3.203 -0.015 -0.220 -0.58 -0.35", "Se13 -1.584 2.781 -0.221 -0.58 -0.35", "Se14 1.620 -2.770 -0.222 -0.58 -0.35", "Se15 0.009 0.001 -3.778 -0.53 -0.43", "W16 -3.258 1.886 -1.876 +1.10 -0.23", "W17 -1.628 4.759 -1.853 +1.09 -0.34"]}, "references": {"O_Se(0)": "One O lies 0.66 Å from a 3-fold site of Se, with 3 W at 2.07 to 2.08 Å."}, "primitive_cell_Å": ["3.2820 0.0000 0.0000", "-1.6410 2.8423 0.0000", "0.0000 0.0000 12.9600"], "supercell_matrix": [[0, -4, 0], [1, 0, 1], [-5, -3, 0]], "nearest_image_Å": 13.1}, "run_times": ["r²SCAN relaxation in VASP, with core levels and a triplet's single point, 2 runs (120 to 121 atoms): 788 to 1,758 s each on 16 vCPUs (AMD EPYC).", "r²SCAN relaxation of the perfect cell in VASP, with core levels (120 atoms): 370 s on 16 vCPUs (AMD EPYC).", "r²SCAN single point in VASP, and its Bader charges in critic2, 3 runs (120 to 121 atoms): 210 to 467 s each on 16 vCPUs (AMD EPYC, Intel Xeon).", "r²SCAN single points without a core hole and with each, in VASP, from a semilocal warm-up, 4 runs (120 to 121 atoms): 306 to 1,194 s each on 16 vCPUs (AMD EPYC, Intel Xeon).", "HSE06 single point without a core hole, in VASP, from a semilocal warm-up, 3 runs (120 to 121 atoms): 1,055 to 1,777 s each on 16 vCPUs (AMD EPYC, Intel Xeon).", "HSE06 single point with a core hole, in VASP, from a semilocal warm-up, 6 runs (120 to 121 atoms): 1,039 to 1,933 s each on 16 vCPUs (AMD EPYC, Intel Xeon).", "PBEsol single points without a core hole and with each, in VASP, from a semilocal warm-up, 4 runs (120 to 121 atoms): 198 to 667 s each on 16 vCPUs (AMD EPYC, Intel Xeon).", "PBEsol single point without a core hole, in VASP, from a semilocal warm-up (120 atoms): 175 s on 16 vCPUs (AMD EPYC)."]}